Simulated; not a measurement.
{"formula": "MgMnO4", "space_group": "C222_1", "property": "phonon spectrum", "method": {"name": "harmonic phonons by finite displacements in r²SCAN+U", "program": "Our DFT code for the forces and phonopy 4.13 for the interpolation, with our own scripts for the force constants and sums", "known_error": "In our tests of r²SCAN, 11 of 136 crystals with a measured structure had an imaginary mode, and in 7 crystals whose lowest mode was at 20i to 73i cm⁻¹, VASP's lay within 9 cm⁻¹ of it."}, "notes": ["The force constants are from frozen waves at 6 distinct wavevectors, on a superlattice that is at least 9 Å across.", "The electrons are smeared by 0.15 eV, which weakens any anomaly that comes from the Fermi surface.", "The zone's boundary is listed only where a wave doubles the cell.", "r²SCAN can invent an imaginary mode in a magnetic metal: in our test it gave a stable ferromagnet (hcp Co) a large one, in two programs.", "The k-points can move a metal's low modes far: in our tests a denser mesh raised one by half in one metal, and made a large imaginary one real in another.", "The spectrum is that of this magnetic state, and weak moments that the real metal lacks could hide an instability.", "The dispersion's lines are in the reciprocal axes of the conventional cell, and run from Γ up to the wave that doubles the primitive cell. A point with * is interpolated, which is least sure for the lowest branches, and can make a real mode imaginary. On a superlattice under 10 Å across, a low mode with * can be off by half or more, as one was in our test of HfVGe.", "A negative frequency is an imaginary one.", "Wavevectors q are in the reciprocal axes of the conventional cell. After ≡ comes the shortest equivalent one.", "The remaining notes are on the crystal's structure and ground state.", "r²SCAN+U can choose the wrong magnetic order, or give one to a crystal that really has none.", "With a U, an order of the d orbitals can distort a crystal far more than it really does."], "caution": "Some of these results are doubtful; see the notes after them.", "structure": {"cell": {"a": 5.45, "b": 8.261, "c": 6.351}, "sites": [["Mg", "4a", 0.0038, 0, 0], ["Mn", "4b", 0, 0.36, 0.25], ["O", "8c", 0.0004, 0.2482, 0.4577], ["O", "8c", 0.2466, 0.0255, 0.7481]], "relaxed_in": "r²SCAN+U (U = 1.7 eV on Mn)", "starting_structure": "a calculated one, made by putting other elements into a structure from the Materials Project or the Crystallography Open Database and relaxing it with the learned potential PET-OMat"}, "values": {"has_imaginary_modes": null, "most_imaginary_frequency_cm-1": null, "most_imaginary_at": null, "highest_frequency_cm-1": null, "optical_frequencies_at_gamma_cm-1": null, "frequencies_at_zone_boundary_cm-1": null, "dispersion_cm-1": null, "density_of_states": null, "mean_frequency_cm-1": null, "zero_point_energy_meV_per_atom": null, "vibrational_entropy_J_per_K_mol_atoms": null, "isochoric_heat_capacity_J_per_K_mol_atoms": null}, "ground_state": {"method": "r²SCAN+U", "program": "our DFT code", "energy_above_hull_meV_per_atom": 256, "magnetic_order": "ferromagnetic"}, "notes_on_the_results": {"notes": ["The imaginary modes weren't calculated again with more k-points, although too few can make one where the bands are steep.", "There are imaginary modes at 2 of the 6 wavevectors that were calculated. The lowest calculated mode is 400i cm⁻¹ at q = (1/2, 1/2, 0). It has 93% of its kinetic energy on O. O moves furthest. So the crystal, as calculated, would distort at 0 K. But the noise in the force constants is put at 0.20 eV/Å², far above the usual. With a Hubbard U that can mean that the slightest shifts rearrange the electrons, so that the forces aren't proportional to them. The size of that frequency then means little.", "The sums over the modes don't count as values, since they need every mode to be real. With every imaginary mode, which is 2.4% of all, taken as a real one of the same size, the sums over the zone give a mean frequency of 393 cm⁻¹, a zero-point energy of 73.0 meV per atom, and at 298 K an entropy of 18.8 and a heat capacity of 18.4 J/(K·mol of atoms). The lowest gap in the spectrum runs from 467 to 558 cm⁻¹.", "With a Hubbard U, so large an imaginary mode, beside unusually noisy force constants, may mean that the electrons' calculated state is itself unstable, or nearly so, to an order of charges or orbitals that its cell or symmetry leaves out. It then doesn't show that the real crystal distorts. So none of its frequencies counts as a value.", "It's calculated as a metal, without LO–TO splitting, so if the real crystal has a gap, the top of each band of modes may be too low.", "The forces are those of its calculated ferromagnetic order at 0 K.", "Its d or f orbitals are ordered, and how its modes split depends on which of their states the search found.", "The remaining notes are on the crystal's structure and ground state.", "The crystal's structure is within 0.1 Å of space group Cmcm.", "The crystal's relaxation began in space group Cmcm with 12 atoms in the primitive cell, and didn't keep that symmetry.", "The gap depends on the magnetic order: on the k-points of the final runs in r²SCAN+U, an order with opposed spins at +14.9 meV per Mn has a gap of about 0.4 eV, where the given order has none.", "The crystal comes out as a metal with its U, which suits insulators: a U favours moments, and an order of charges or orbitals that would open a gap can be missed."]}, "run_times": {"this_property": ["Our DFT code, r²SCAN+U single point, 85 runs (spin-polarised): from 30 s (12 atoms, 480 k-points) to 3.3 min (24 atoms, 240 k-points) on 16 vCPUs (AMD EPYC), summing to 3.0 h.", "phonopy, phonon spectrum and thermal properties from given force constants (12 atoms): 2 s on 4 vCPUs (AMD EPYC).", "phonopy, phonon density of states from given force constants (12 atoms): 2 s on 4 vCPUs (AMD EPYC).", "phonopy, phonon dispersion from given force constants (12 atoms): 2 s on 4 vCPUs (AMD EPYC).", "Together these used 48 vCPU-hours."]}}